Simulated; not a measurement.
{"material": "amorphous SiO₂/largely crystalline HfO₂ with an oxide layer of 75% Ge and 25% Zr", "family": "dipole layers between amorphous silica and largely crystalline hafnia", "design": {"dopant": "Zr", "codopant": "Ge", "share": 75}, "added_cations_1e14_per_cm2": {"Ge": 5.44, "Zr": 1.81}, "method": "Learned potentials made this structure. NEP89 quenched the two films, and PET-MAD relaxed them, and then, with every mass set to 25 u, melted the middle of the stack at 5000 K, held it at 3200 K for 4.5 ps, cooled it to 1400 K in 9 ps and then to 100 K, and relaxed it. r²SCAN at 500 eV (PAW, Γ point, dipole correction) then relaxed it for up to 12 steps, towards 0.12 eV/Å. Atoms tagged 0 stayed where the potentials put them, and those tagged 2 moved as one body. The undoped stacks' and crystalline oxides' values were calculated beforehand in the DFT code, with the same PAW files. A threshold shift is the vacuum step of a blank, which is the same stack with a layer of HfO₂, less this stack's.", "check_against_measurements": "This method missed its check: for six elements, differences between mean shifts were 0.32 V off, where 0.25 was allowed and predicting no change gives 0.44. That supports a large change's direction, and not its size. The other quantities are unchecked. No measured shift was compared for Ge. No measured shift was compared for Zr.", "limits": "There is no silicon channel, gate metal or fixed charge, and the layer was put at the interface by hand. The potentials have no explicit long-range electrostatics. PET-MAD's energies favour large dipoles more than r²SCAN's do, so it probably exaggerates differences between layers. The slab's free faces can set its gap. The melt's height is fixed by an assumed volume for each oxide, which the added thickness mostly repeats.", "note": "This is one small glass. Its step scatters from glass to glass by 0.6 to 1.2 V, depending on the layer, so only the mean of many is a prediction. A state's shares are as the DFT code divides it among the atoms, and another division would give other shares.", "zero_of_the_shifts": "The blank only adds HfO₂ to HfO₂, which should shift nothing, yet its vacuum step lies 0.26 ± 0.05 V from that of the stack with no layer, for an unknown cause. So the zero of these shifts is unsure by about that much, and those from the blank were mostly more negative than the measured ones. This layer's mean shift is negative from the blank and positive from the stack with no layer, so the calculation doesn't show which way it moves a threshold.", "threshold_shift_of_all_cells_V": {"mean": -0.076, "standard_error": 0.07, "cells": 124, "mean_from_the_stack_with_no_layer": 0.179}, "r2SCAN": {"vacuum_step_hafnia_less_silica_eV": -0.895, "slab_gap_eV": 4.06, "highest_filled_state_shares": {"O": 0.95, "Si": 0.0, "Hf": 0.05, "Ge": 0.0, "Zr": 0.0}, "lowest_empty_state_shares": {"O": 0.56, "Si": 0.03, "Hf": 0.14, "Ge": 0.23, "Zr": 0.05}, "threshold_shift_V": 0.099, "largest_force_left_eV_per_angstrom": 0.08, "dopants": {"Ge": {"effective_coordination_number": 3.94, "oxygen_bond_angstrom": 1.752, "share_of_its_oxygens_on_Si": 0.25, "share_of_its_oxygens_on_Hf": 0.55}, "Zr": {"effective_coordination_number": 5.31, "oxygen_bond_angstrom": 2.082, "share_of_its_oxygens_on_Si": 0.25, "share_of_its_oxygens_on_Hf": 0.83}}, "Si_O_Si_bridges": 44, "oxygens_on_one_Si": 8, "O_O_bonds": 0}, "structure_from_the_learned_potentials": {"cell_angstrom": [10.5, 10.5, 29.0], "elements": "O Si O O Si O O O Si O O O Si Si O O Si O O Si Si Si O O O O O O O Si Si O O Si O Si Si O Si O O O O O O O Si O O Si O Si O Si O Si O O O Si O O O Si O O Si Si O O O O O O Hf O O Hf O Hf O Hf O O Hf O O O O O O Hf O O Hf Hf O O Hf O Hf O O O O O O Hf Hf Hf O Hf O Hf Hf O Hf O O O O Hf O O O Hf Hf O O Hf O O O Hf O O Hf O O O Hf O O O O O O O Ge O O Ge O O O Ge O O Zr Zr O O O O Ge Ge O Ge", "tags": "111010011110011110000000011011011100110100001000111110100110100100001011222122221211212122112121111122112111112221121122112212211222121112221221111111111111111111111111", "positions_angstrom": [[10.406, 7.101, 15.624], [8.784, 8.786, 12.3], [5.896, 6.102, 9.136], [5.727, 4.44, 7.344], [6.576, 7.164, 11.63], [9.86, 3.636, 5.945], [4.069, 10.345, 7.683], [9.157, 9.103, 10.739], [2.444, 3.12, 13.074], [7.062, 4.002, 9.797], [5.642, 8.294, 12.276], [3.89, 1.062, 5.341], [5.192, 7.603, 6.129], [5.979, 1.673, 11.032], [0.87, 5.199, 10.357], [3.208, 5.736, 9.141], [1.644, 6.188, 9.314], [2.062, 2.992, 5.694], [9.553, 6.292, 6.103], [6.739, 4.906, 8.502], [4.602, 10.347, 6.138], [10.162, 10.208, 6.571], [0.714, 2.523, 7.881], [4.682, 3.587, 5.257], [3.867, 2.398, 7.599], [7.683, 9.818, 12.887], [2.56, 1.739, 12.221], [0.279, 1.008, 5.773], [9.031, 2.436, 9.222], [8.348, 8.516, 9.416], [3.622, 2.554, 5.98], [1.581, 7.671, 9.971], [7.564, 1.974, 11.271], [6.044, 9.74, 12.888], [6.201, 0.14, 6.306], [4.479, 6.776, 8.972], [2.733, 8.284, 10.943], [0.944, 4.635, 15.571], [4.22, 1.172, 8.625], [3.072, 1.315, 9.702], [7.399, 4.626, 5.369], [4.439, 8.884, 5.431], [8.222, 4.952, 7.816], [5.248, 6.187, 5.334], [5.61, 1.361, 9.461], [1.017, 6.368, 7.81], [5.783, 4.693, 5.752], [9.318, 7.638, 8.438], [0.031, 6.008, 12.893], [0.179, 4.808, 11.798], [2.371, 9.846, 11.146], [2.103, 0.917, 10.896], [0.614, 1.294, 10.32], [8.778, 4.847, 6.269], [5.523, 0.4, 11.904], [7.301, 9.563, 6.808], [8.658, 9.953, 6.03], [1.004, 3.67, 12.593], [2.565, 7.636, 12.418], [10.303, 7.266, 7.194], [5.212, 2.974, 11.592], [10.142, 0.188, 8.125], [4.367, 7.405, 7.499], [8.293, 3.172, 10.449], [7.586, 9.566, 8.411], [0.325, 8.695, 6.54], [10.347, 1.604, 8.892], [0.586, 2.57, 6.265], [9.229, 4.13, 11.371], [6.732, 8.081, 6.406], [9.951, 8.473, 13.336], [4.144, 7.908, 10.134], [8.731, 9.461, 21.729], [5.232, 6.738, 21.928], [1.732, 8.212, 23.314], [5.12, 0.258, 18.286], [3.474, 1.816, 23.738], [10.478, 0.376, 22.208], [5.225, 4.209, 21.731], [10.478, 5.625, 22.215], [0.01, 5.472, 20.103], [5.234, 8.211, 23.318], [2.728, 7.652, 15.529], [0.052, 8.178, 19.495], [6.98, 0.374, 22.215], [3.457, 5.454, 20.154], [6.978, 1.814, 23.743], [5.447, 2.739, 18.458], [10.482, 9.507, 23.681], [1.73, 6.738, 21.926], [7.063, 5.069, 20.008], [8.923, 4.238, 19.599], [1.728, 1.488, 21.922], [5.257, 9.822, 14.268], [8.726, 2.961, 23.319], [3.492, 6.788, 17.386], [3.457, 8.296, 19.06], [8.351, 2.494, 18.834], [6.942, 1.245, 17.909], [7.052, 2.319, 16.16], [1.726, 2.96, 23.315], [6.985, 9.508, 23.691], [3.363, 2.983, 19.942], [0.234, 3.004, 19.58], [3.481, 7.068, 23.738], [2.441, 3.205, 17.594], [3.41, 0.168, 20.134], [6.789, 6.945, 17.398], [10.238, 1.422, 18.463], [1.312, 7.702, 13.933], [10.478, 1.813, 23.739], [3.48, 5.625, 22.213], [8.731, 6.738, 21.927], [1.69, 9.455, 19.507], [1.802, 4.356, 19.57], [8.728, 1.491, 21.926], [5.149, 4.392, 19.578], [6.69, 8.139, 19.245], [3.484, 9.51, 23.689], [10.483, 7.065, 23.742], [10.432, 0.126, 20.112], [8.589, 9.147, 19.53], [5.237, 9.458, 21.733], [5.23, 1.487, 21.929], [3.48, 4.392, 12.842], [8.733, 8.212, 23.316], [6.979, 5.623, 22.216], [8.647, 7.551, 18.004], [1.394, 8.677, 17.462], [3.479, 0.374, 22.212], [6.969, 4.256, 23.692], [1.736, 9.459, 21.728], [1.667, 0.624, 18.26], [5.226, 2.962, 23.317], [7.003, 0.074, 20.061], [8.775, 0.023, 18.096], [5.148, 9.322, 19.667], [8.72, 4.21, 21.734], [6.983, 7.064, 23.743], [1.726, 4.209, 21.732], [0.058, 6.998, 17.798], [10.471, 4.256, 23.688], [3.475, 4.259, 23.689], [6.126, 4.219, 14.143], [6.796, 10.238, 16.51], [1.347, 9.612, 14.592], [9.644, 4.983, 17.692], [3.668, 5.191, 16.118], [7.019, 3.932, 15.625], [2.648, 2.765, 14.66], [7.464, 7.15, 15.456], [2.234, 9.333, 16.033], [5.905, 5.727, 11.841], [3.615, 10.37, 16.326], [6.894, 4.99, 16.968], [2.51, 3.931, 15.987], [1.79, 5.918, 18.114], [8.009, 7.261, 12.485], [8.931, 6.587, 14.4], [3.551, 1.611, 18.563], [7.191, 7.689, 10.211], [5.088, 6.022, 18.309], [8.737, 4.463, 15.056], [5.137, 8.06, 16.727], [5.214, 4.336, 12.663], [9.999, 3.968, 16.27], [10.161, 2.31, 16.624], [5.27, 9.687, 16.001]]}, "structure_after_r2SCAN": {"cell_angstrom": [10.5, 10.5, 29.0], "elements": "O Si O O Si O O O Si O O O Si Si O O Si O O Si Si Si O O O O O O O Si Si O O Si O Si Si O Si O O O O O O O Si O O Si O Si O Si O Si O O O Si O O O Si O O Si Si O O O O O O Hf O O Hf O Hf O Hf O O Hf O O O O O O Hf O O Hf Hf O O Hf O Hf O O O O O O Hf Hf Hf O Hf O Hf Hf O Hf O O O O Hf O O O Hf Hf O O Hf O O O Hf O O Hf O O O Hf O O O O O O O Ge O O Ge O O O Ge O O Zr Zr O O O O Ge Ge O Ge", "tags": "111010011110011110000000011011011100110100001000111110100110100100001011222122221211212122112121111122112111112221121122112212211222121112221221111111111111111111111111", "positions_angstrom": [[10.44, 7.077, 15.461], [8.764, 8.79, 12.236], [5.915, 6.127, 9.095], [5.727, 4.44, 7.344], [6.545, 7.175, 11.577], [9.86, 3.636, 5.945], [4.069, 10.345, 7.683], [9.166, 9.116, 10.691], [2.453, 3.099, 12.951], [7.047, 3.995, 9.791], [5.621, 8.257, 12.304], [3.89, 1.062, 5.341], [5.192, 7.603, 6.129], [5.993, 1.658, 10.968], [0.874, 5.136, 10.276], [3.229, 5.719, 9.136], [1.66, 6.16, 9.292], [2.062, 2.992, 5.694], [9.553, 6.292, 6.103], [6.739, 4.906, 8.502], [4.602, 10.347, 6.138], [10.162, 10.208, 6.571], [0.714, 2.523, 7.881], [4.682, 3.587, 5.257], [3.867, 2.398, 7.599], [7.66, 9.801, 12.829], [2.57, 1.69, 12.174], [0.279, 1.008, 5.773], [9.022, 2.431, 9.192], [8.343, 8.521, 9.397], [3.622, 2.554, 5.98], [1.585, 7.636, 9.952], [7.57, 1.96, 11.24], [6.021, 9.742, 12.811], [6.201, 0.14, 6.306], [4.479, 6.776, 8.972], [2.737, 8.257, 10.912], [1.039, 4.688, 15.233], [4.22, 1.172, 8.625], [3.074, 1.267, 9.693], [7.399, 4.626, 5.369], [4.439, 8.884, 5.431], [8.222, 4.952, 7.816], [5.248, 6.187, 5.334], [5.632, 1.409, 9.39], [1.017, 6.368, 7.81], [5.783, 4.693, 5.752], [9.318, 7.638, 8.438], [0.061, 6.015, 12.757], [0.186, 4.775, 11.719], [2.331, 9.803, 11.123], [2.088, 0.872, 10.87], [0.607, 1.283, 10.31], [8.778, 4.847, 6.269], [5.537, 0.322, 11.726], [7.301, 9.563, 6.808], [8.658, 9.953, 6.03], [0.993, 3.618, 12.499], [2.615, 7.567, 12.359], [10.303, 7.266, 7.194], [5.21, 2.925, 11.575], [10.142, 0.188, 8.125], [4.367, 7.405, 7.499], [8.287, 3.163, 10.423], [7.586, 9.566, 8.411], [0.325, 8.695, 6.54], [10.347, 1.604, 8.892], [0.586, 2.57, 6.265], [9.218, 4.129, 11.328], [6.732, 8.081, 6.406], [9.934, 8.453, 13.249], [4.154, 7.922, 10.109], [8.776, 9.542, 21.376], [5.276, 6.819, 21.576], [1.777, 8.293, 22.962], [5.164, 0.264, 17.894], [3.518, 1.898, 23.385], [10.523, 0.457, 21.855], [5.269, 4.29, 21.379], [10.523, 5.706, 21.862], [0.043, 5.579, 19.707], [5.278, 8.293, 22.966], [2.754, 7.738, 15.37], [0.089, 8.249, 19.291], [7.024, 0.455, 21.863], [3.504, 5.504, 19.796], [7.022, 1.895, 23.39], [5.494, 2.753, 18.142], [10.526, 9.588, 23.329], [1.774, 6.819, 21.574], [7.104, 5.134, 19.674], [8.953, 4.296, 19.238], [1.773, 1.569, 21.57], [5.196, 9.966, 14.144], [8.77, 3.042, 22.966], [3.561, 6.842, 17.138], [3.462, 8.356, 18.754], [8.408, 2.558, 18.467], [7.022, 1.255, 17.598], [7.076, 2.329, 15.848], [1.77, 3.041, 22.963], [7.029, 9.589, 23.339], [3.424, 3.021, 19.629], [0.254, 3.076, 19.28], [3.526, 7.149, 23.385], [2.455, 3.297, 17.339], [3.479, 0.232, 19.781], [6.846, 6.978, 17.172], [10.291, 1.503, 18.13], [1.307, 7.685, 13.824], [10.522, 1.894, 23.386], [3.524, 5.706, 21.86], [8.775, 6.82, 21.575], [1.709, 9.546, 19.199], [1.852, 4.395, 19.233], [8.773, 1.572, 21.573], [5.201, 4.416, 19.251], [6.741, 8.194, 18.995], [3.528, 9.591, 23.337], [10.527, 7.147, 23.39], [10.475, 0.212, 19.775], [8.652, 9.21, 19.222], [5.281, 9.54, 21.38], [5.274, 1.568, 21.576], [3.442, 4.4, 12.668], [8.777, 8.293, 22.963], [7.023, 5.704, 21.864], [8.696, 7.579, 17.776], [1.294, 8.792, 17.219], [3.523, 0.455, 21.86], [7.014, 4.337, 23.34], [1.78, 9.54, 21.376], [1.711, 0.717, 17.95], [5.27, 3.043, 22.965], [7.024, 0.163, 19.697], [8.858, 0.076, 17.786], [5.182, 9.362, 19.328], [8.764, 4.292, 21.382], [7.028, 7.145, 23.391], [1.77, 4.29, 21.38], [0.104, 7.01, 17.645], [10.516, 4.337, 23.336], [3.519, 4.34, 23.337], [6.142, 4.366, 13.988], [6.89, 10.243, 16.235], [1.343, 9.636, 14.363], [9.739, 4.998, 17.365], [3.769, 5.248, 15.847], [7.072, 3.964, 15.416], [2.758, 2.756, 14.519], [7.451, 7.172, 15.246], [2.207, 9.422, 15.825], [5.849, 5.741, 11.689], [3.576, 10.457, 16.129], [7.04, 4.991, 16.793], [2.59, 4.015, 15.739], [1.857, 5.958, 17.792], [8.006, 7.249, 12.377], [8.949, 6.594, 14.247], [3.604, 1.666, 18.23], [7.139, 7.755, 10.174], [5.162, 6.058, 18.02], [8.778, 4.478, 14.784], [5.181, 8.147, 16.555], [5.182, 4.362, 12.542], [10.098, 4.009, 15.936], [10.245, 2.35, 16.276], [5.272, 9.798, 15.88]]}, "run_times": ["melt and quench of 2 cells with the learned potential PET-MAD, 64 runs (168 atoms): 2,061 to 5,232 s each on 4 vCPUs (AMD EPYC, Intel Xeon).", "r²SCAN relaxation, 128 runs (168 atoms): 105 to 713 s each on 16 vCPUs (AMD EPYC, Intel Xeon).", "HSE06 single point, 3 runs (168 atoms): 410 to 518 s each on 16 vCPUs (AMD EPYC)."]}